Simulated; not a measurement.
{"formula": "LaMnSi", "space_group": "P4/nmm", "property": "phonon-limited electrical resistivity", "method": {"name": "Harmonic phonons and their coupling to each spin's electrons by linear response in PBEsol, without spin–orbit coupling, and then the Boltzmann equation with the spins held in the ground state's order, whose result our own script scales to the converged plasma energies", "program": "dft", "known_error": "It leaves out magnons and disorder of the spins, and in our tests it gave 0.24 to 0.79 times the measured resistivities of seven magnets that are ordered at 300 K, and Fe's current a polarisation of 21%, against 77% measured in a film (arXiv:2412.20531)."}, "notes": ["The mesh of phonons stands for a supercell 12 Å wide.", "Magnons and disorder of the spins are left out. They add to the resistivity and mix the two spins' currents, the more so the nearer the ordering temperature is, which isn't calculated here.", "A magnet's phonons are interpolated plainly, with no correction from the mesh for the Fermi surface, which can put λ a fifth or more off.", "These numbers are for spins that are held in order, which can itself make directions differ. If the real crystal orders only below 300 K, or not at all, then at 300 K its current isn't polarised, and any disordered moments may scatter more than the phonons do.", "It's in PBEsol since the DFT code's linear response in r²SCAN doesn't take magnets.", "The remaining notes are on the crystal's structure and ground state.", "r²SCAN can give a metal moments that are too large, or that the real one lacks, and can choose the wrong order.", "r²SCAN's large moments on Mn made several metals' volumes over 5% too large in our tests."], "caution": "Some of these results are doubtful; see the notes after them.", "values": {"resistivity_300K_microohm_cm": 220, "resistivity_by_axis_300K_microohm_cm": {"a": 240, "c": 180}, "current_weighted_mean_free_path_300K_nm": 2.5, "size_of_the_currents_spin_polarisation_percent": 0, "carriers_by_spin": {"each": {"plasma_energy_eV": 1.1, "states_at_fermi_level_per_eV_per_atom": 0.31, "electron_phonon_coupling_lambda": 0.52, "transport_electron_phonon_coupling": 0.52}}}, "structure": {"origin_choice": 2, "cell": {"a": 4.203, "c": 7.537}, "sites": [["La", "2c", 0.25, 0.25, 0.3302], ["Mn", "2a", 0.75, 0.25, 0], ["Si", "2c", 0.25, 0.25, 0.8067]], "relaxed_in": "r²SCAN", "starting_structure": "a calculated one from the Materials Project"}, "measured": ["The measured Néel temperature is 295 K, from the electrical resistance, on a single crystal (Sakai et al., arXiv:2601.20281, 2026)."], "ground_state": {"method": "r²SCAN", "program": "dft", "energy_above_hull_meV_per_atom": 0, "magnetic_order": "antiferromagnetic"}, "notes_on_the_results": {"notes": ["The values aren't for the structure given, but for the one to which it relaxes again in PBEsol, where its volume is 9.4% smaller. The moments within its atoms' spheres are 36% below the ground state's.", "The resistivity that is given without an axis is the inverse of the conductivity's mean over directions, any mean free path is a mean too, and each plasma energy a root mean square. The mean free path is so short that a real crystal's resistivity would begin to saturate.", "The two spins conduct alike along every direction, so the current isn't polarised.", "Any mean free path isn't scaled to the converged plasma energies, and its convergence wasn't checked. With an eighth of the points on the mesh for the Fermi surface, the resistivity differs by up to 20%. For any spin that carries much of the current, the full mesh's density of states is within 3% of the converged one. The phonons' own mesh wasn't refined. At q = (0.5, 0, 0), q = (0.5, 0, 0.5), q = (0.5, 0.5, 0) and q = (0.5, 0.5, 0.5) in the reciprocal axes of the cell that is given, where a distortion would double the primitive cell, the phonons are merely interpolated, so an instability there could be missed.", "In PBEsol the crystal relaxed again to a volume 9% smaller than the ground state's. So a difference from a value for the structure given may be partly the structure's."]}, "run_times": {"this_property": ["PBEsol single point, 2 runs (6 atoms, spin-polarised): 11 s (64 k-points) and 30 s (720 k-points) on 4 vCPUs (AMD EPYC).", "PBEsol relaxation (6 atoms, 294 k-points, spin-polarised, 7 steps): 30 s on 4 vCPUs (AMD EPYC).", "PBEsol DFPT electron–phonon coupling with its ground state and Boltzmann resistivity (6 atoms, 486 k-points, 18-point q-mesh, 9,216-point fine k- and q-mesh, spin-polarised): 27 min on 60 vCPUs (Intel Xeon).", "Together these used 27 vCPU-hours."]}}